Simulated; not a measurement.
{"formula": "Ca4Al2Si2O11", "space_group": "C2", "property": "pair of antisites", "of": {"defect": "Al and Si on each other's sites", "charge": 0}, "method": {"name": "r²SCAN supercell, relaxed in a fixed cell", "program": "dft", "known_error": "It wasn't checked against measurement; in our tests larger cells changed it by up to 0.52 eV, and may change it by more where the two atoms aren't neighbours or leave their sites."}, "notes": ["Two nearby atoms of unlike elements, from among Al, Ca and Si, were exchanged in a supercell of 76 atoms that repeats every 10.4 Å, and all atoms were relaxed in the fixed cell.", "Only the neutral defect was calculated, though in a crystal with a gap a charged one may cost less.", "An element's sites are numbered in the order in which the structure lists them.", "The remaining notes are on the crystal's structure and ground state.", "The gap in r²SCAN is typically 20 to 30% too narrow, by our tests."], "values": {"energy_to_exchange_two_nearby_atoms_eV": 1.63}, "structure": {"cell": {"a": 9.146, "b": 5.206, "c": 9.125, "beta": 109.52}, "sites": [["Ca", "2a", 0, 0, 0], ["Ca", "2b", 0, 0.5685, 0.5], ["Ca", "4c", 0.2382, 0.5061, 0.2215], ["Al", "4c", 0.1277, 0.507, 0.8793], ["Si", "4c", 0.1095, 0.0157, 0.3389], ["O", "2a", 0, 0.5334, 0], ["O", "4c", 0.0163, 0.7931, 0.7535], ["O", "4c", 0.0203, 0.2893, 0.2812], ["O", "4c", 0.1662, 0.9541, 0.5193], ["O", "4c", 0.2249, 0.2251, 0.9906], ["O", "4c", 0.2483, 0.9957, 0.2622]], "relaxed_in": "r²SCAN", "starting_structure": "a calculated one from the Materials Cloud three-dimensional crystals database, as copied in the data set Massive Atomic Diversity"}, "ground_state": {"method": "r²SCAN", "program": "dft", "energy_above_hull_meV_per_atom": 34, "magnetic_order": "none"}, "notes_on_the_results": {"notes": ["The cheapest pair is Al–Si (3.60 Å), whose exchange takes 1.63 eV.", "The mean distance to the atoms that were nearest to each site goes from 1.91 to 1.82 Å with Si on Al's site (6 O, which end at 1.74 to 1.99 Å) and from 1.63 to 1.75 Å with Al on Si's site (4 O).", "The crystal's gap in r²SCAN is 5.57 eV, and the swap leaves no level deep in it, and no free electrons or holes.", "A learned potential (PET-OMat) gave DFT its first guesses, and found no other low minimum by pushing the atoms around this pair, leaving aside any in which it goes back. Also relaxed: Al–Si (3.51 Å), 0.01 eV higher; Al–Si (3.58 Å), 0.01 eV higher. Further pairs were relaxed only with that potential, which puts Al–Ca3 (2.94 Å), Al–Ca3 (3.16 Å), Al–Ca3 (3.14 Å) and 11 more higher, though it can misrank them."]}, "run_times": {"this_property": ["The learned potential PET-OMat, relaxations of a supercell with an antisite pair (76 atoms, 17 defect positions): 1.8 min on 16 vCPUs (Intel Xeon).", "r²SCAN relaxation in a fixed cell, 4 runs (76 atoms, 9 k-points, 5 steps): 15 to 32 s each on 16 vCPUs, summing to 96 s.", "r²SCAN single point, 9 runs (76 atoms): from 24 s (3×3×3 k-mesh) to 66 s (9 k-points, spin-polarised) on 16 vCPUs, summing to 6.1 min.", "r²SCAN single point, 2 runs (19 atoms): 14 s (36 k-points) and 24 s (108 k-points) on 4 vCPUs (Intel Xeon 6975P-C).", "Together these used 2.6 vCPU-hours.", "Its runs, timed or not, include those on the perfect crystal."]}}